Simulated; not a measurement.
{"formula": "SrCaB5O9Cl·H2O", "space_group": "P1", "property": "spin–orbit splittings at the band edges", "method": {"name": "r²SCAN with spin–orbit coupling", "program": "dft", "known_error": "In our tests on 11 semiconductors with no atom heavier than tellurium, r²SCAN's split-off energies were typically 5% under the measured ones (in Carrier and Wei, arXiv:cond-mat/0403409), while its gaps are usually too narrow, and its spin splittings have had only one test against measurement (Sakano et al., arXiv:1205.3005)."}, "notes": ["The bands, and so the gap, were made self-consistent with spin–orbit coupling, with no atom moved.", "Coordinates of k are in the reciprocal axes of the conventional cell.", "The remaining notes are on the crystal's structure and ground state.", "The gap in r²SCAN is typically 20 to 30% too narrow, by our tests."], "caution": "The crystal's structure or ground state is in some doubt; see the notes after the results.", "values": {"r²SCAN_gap_without_the_coupling_eV": 6.08, "r²SCAN_gap_with_the_coupling_eV": 6.08, "valence_top_at": "zone-boundary point k = (0.5, 0.5, 0.5)", "conduction_bottom_at": "Γ", "valence_spin_splitting_meV": 0, "valence_spin_splitting_coefficient_α_eV_Å": "under 0.05", "conduction_spin_splitting_meV": 0, "conduction_spin_splitting_coefficient_α_eV_Å": "under 0.05"}, "structure": {"cell": {"a": 6.384, "b": 6.464, "c": 6.621, "alpha": 75.85, "beta": 60.99, "gamma": 60.75}, "sites": [["Sr", "1a", 0.0281, -0.0275, -0.0132], ["Ca", "1a", 0.8871, 0.4576, 0.4484], ["H", "1a", -0.1093, 0.5753, 0.9981], ["H", "1a", 0.1861, 0.4042, 0.9389], ["B", "1a", 0.3522, 0.9789, 0.3301], ["B", "1a", 0.3779, 0.5693, 0.439], ["B", "1a", 0.4911, 0.1296, 0.5397], ["B", "1a", 0.5918, 0.0258, 0.8785], ["B", "1a", 0.9554, 0.8992, 0.4814], ["O", "1a", 0.0365, 0.5427, 0.0333], ["O", "1a", 0.1063, 0.0323, 0.3193], ["O", "1a", 0.1312, 0.6404, 0.4551], ["O", "1a", 0.2855, 0.1394, 0.497], ["O", "1a", 0.3972, 0.109, 0.8036], ["O", "1a", 0.4733, 0.7298, 0.4053], ["O", "1a", 0.5402, 0.3427, 0.4697], ["O", "1a", 0.5494, 0.0113, 0.1018], ["O", "1a", 0.7475, 0.9305, 0.4293], ["O", "1a", 0.8524, 0.9661, 0.7203], ["Cl", "1a", 0.6253, 0.5113, 0.9138]], "relaxed_in": "r²SCAN", "starting_structure": "a calculated one from the Materials Project"}, "ground_state": {"method": "r²SCAN", "program": "dft", "energy_above_hull_meV_per_atom": 0, "magnetic_order": "none"}, "notes_on_the_results": {"notes": ["Without the coupling, neither edge is a threefold level that lies clear of the other bands, so no split-off energy is given.", "Spins at the valence edge: the band's two branches lie within 1 meV of each other. Near the zone-boundary point k = (0.5, 0.5, 0.5) they have no splitting that is linear in k, or one with a coefficient under 0.05 eV Å. The fit gives about 0.005, which is too small to be resolved here.", "Spins at the conduction edge: the band's two branches lie within 1 meV of each other. Near Γ they have no splitting that is linear in k, or one with a coefficient under 0.05 eV Å. The fit gives about 0.006, which is too small to be resolved here.", "The remaining notes are on the crystal's structure and ground state.", "The crystal's relaxation moved far from the starting structure."]}, "run_times": {"this_property": ["r²SCAN+SOC single point with band energies (20 atoms, 4×4×4 k-mesh, with a search for the band edges over many further k-points): 57 s on 16 vCPUs (AMD EPYC)."]}}